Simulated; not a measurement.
{"formula": "Ti3ZnGa2", "space_group": "P4/mmm", "property": "plasma frequency and Fermi velocity", "method": {"name": "r²SCAN", "program": "The DFT code and BoltzTraP2 26.3.1", "known_error": "In our tests on 28 metals, its plasma frequencies missed the measured ones by 13% in the median and were mostly too high, most of all in the magnets Fe and FeSn, at 1.7 and 2.6 times the measured."}, "notes": ["BoltzTraP2 interpolated the bands from 312 irreducible k-points. The sums over the Fermi surface are at 300 K, without spin–orbit coupling. The plasma frequency is Drude's, unscreened. All electrons are taken to have one mean free path λ, which isn't calculated. Correlations that make electrons heavier are left out.", "These are the figures of the magnetic order that is given, and can change much with that order.", "The remaining notes are on the crystal's structure and ground state.", "r²SCAN can give a metal moments that are too large, or that the real one lacks, and can choose the wrong order."], "caution": "The crystal's structure or ground state is in some doubt; see the notes after the results.", "structure": {"cell": {"a": 2.799, "c": 11.864}, "sites": [["Ti", "1a", 0, 0, 0], ["Ti", "2g", 0, 0, 0.3342], ["Zn", "1d", 0.5, 0.5, 0.5], ["Ga", "2h", 0.5, 0.5, 0.1662]], "relaxed_in": "r²SCAN", "starting_structure": "a calculated one from the Alexandria database"}, "values": {"plasma_frequency_eV": 3.76, "rms_fermi_velocity_1e5_m_per_s": 4.36, "resistivity_times_mean_free_path_1e-16_ohm_m2": 16.1, "lowest_plasma_frequency_eV": 2.34, "highest_plasma_frequency_eV": 4.29, "resistivity_times_mean_free_path_along_best_axis_1e-16_ohm_m2": 12.5, "resistivity_times_mean_free_path_along_worst_axis_1e-16_ohm_m2": 37.7}, "ground_state": {"method": "r²SCAN", "program": "dft", "energy_above_hull_meV_per_atom": 24, "magnetic_order": "antiferromagnetic", "kind_of_order_is_decided_in_this_method": false}, "notes_on_the_results": {"notes": ["The plasma frequency is 4.29 eV in the ab plane and 2.34 along c, with a root mean square of 3.76. On their own k-mesh, these sums have 0.44 states per eV and atom at the Fermi level.", "The resistivity times λ is 12.5 × 10⁻¹⁶ Ω m² in the ab plane and 37.7 along c, with a harmonic mean of 16.1.", "The remaining notes are on the crystal's structure and ground state.", "The magnetic order is undecided, since the lowest states are too close to rank with confidence."]}, "run_times": {"this_property": ["r²SCAN single point with band energies, 8 runs (12 atoms, 800 k-points, spin-polarised): from 23 s (bands at 64 k-points) to 43 s (bands at 320 k-points) on 16 vCPUs (AMD EPYC), summing to 4.5 min.", "BoltzTraP2, band interpolation and Boltzmann transport, 3 runs (12 atoms): from 8 s (18 bands, 64 irreducible k-points) to 10 s (20 bands, 135 irreducible k-points) on 4 vCPUs (AMD EPYC), summing to 26 s.", "Together these used 73 vCPU-minutes."]}}